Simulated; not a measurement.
{"formula": "Ag3SbSe4", "space_group": "I-42m", "property": "core-level shift in X-ray photoemission", "of": {"line": "Sb 3d", "reference": "antimony, in space group 166"}, "method": {"name": "r²SCAN without spin–orbit coupling, with a core electron lifted to the Fermi level on one atom in a supercell of 64 atoms, and the valence electrons relaxed (ΔSCF). Our own script subtracts the reference crystal's result", "program": "VASP 6.6.1", "known_error": "In our tests on 43 lines of metals it missed the measured shifts by 0.3 eV on average, and Pd's and Pt's in intermetallics were about 0.6 too high."}, "notes": ["A positive shift is a higher binding energy than the reference's. The initial-state part is from the level's depth in the ground state, and the screening part is positive where the hole is screened less well than in the reference. Satellites, vibrations and surfaces are left out.", "The level's depth is from the crystal's own cell, and the screening part from two runs of the supercell with the same settings, with the hole and without. There the hole's atom is a species of its own, and the others may have softer PAW files.", "The reference was calculated at its measured structure.", "The remaining notes are on the crystal's structure and ground state.", "r²SCAN+rVV10 puts Cu's and Ag's filled d levels too high, so such a compound's gap is typically 0.6 to 1.1 eV too narrow, and can close."], "caution": "Some of these results are doubtful; see the notes after them.", "structure": {"cell": {"a": 6.04, "c": 11.898}, "sites": [["Ag", "2a", 0, 0, 0], ["Ag", "4d", 0, 0.5, 0.25], ["Sb", "2b", 0, 0, 0.5], ["Se", "8i", 0.2414, 0.2414, 0.3765]], "relaxed_in": "r²SCAN+rVV10", "starting_structure": "a calculated one from the Alexandria database"}, "values": {"binding_energy_from_the_fermi_level_eV": 529.34, "binding_energy_shift_eV": 1.14, "initial_state_part_eV": 0.71, "screening_part_eV": 0.43, "counted_from": "the Fermi level", "reference_counted_from": "the Fermi level"}, "ground_state": {"method": "r²SCAN+rVV10", "program": "our DFT code", "energy_above_hull_meV_per_atom": 52, "magnetic_order": "none"}, "notes_on_the_results": {"notes": ["The supercell has few carriers with which to screen the hole, and its Fermi level rises by 0.2 eV, so the energy may be too high by up to that much."]}, "run_times": {"this_property": ["VASP, r²SCAN ground state with its core levels, 2 runs: 48 s (2 atoms, 3,584 k-points) and 80 s (8 atoms, 432 k-points) on 16 vCPUs.", "VASP, r²SCAN ΔSCF core-level binding energy from a ground state and a core-hole run, 2 runs: 2.2 min (32 atoms, 3×3×3 k-mesh) and 12 min (64 atoms, 16 k-points) on 16 vCPUs (AMD EPYC).", "Together these used 4.5 vCPU-hours.", "Its runs, timed or not, include those on its reference."]}}